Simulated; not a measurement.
{"formula": "TiIrCu", "space_group": "Cmcm", "property": "Mössbauer parameters", "of": {"nucleus": "193Ir"}, "method": {"name": "r²SCAN", "program": "dft", "known_error": "These runs use's own PAW data, which differ from the ground state's."}, "notes": ["Spin–orbit coupling is left out, which can move the gradients at and beside Ir. In our tests it moved some heavy elements' by next to nothing, and Bi's in Bi₂Se₃ by over half."], "structure": {"cell": {"a": 4.185, "b": 8.541, "c": 4.855}, "sites": [["Ti", "4c", 0, 0.2876, 0.25], ["Ir", "4c", 0, 0.6058, 0.25], ["Cu", "4a", 0, 0, 0]], "relaxed_in": "r²SCAN", "starting_structure": "a guess, made by putting other elements into a known structure and scaling its cell"}, "values": {"sites": {"Ir": {"isomer_shift_mm_per_s": 1.86, "quadrupole_splitting_mm_per_s": -2.2, "Vzz_1e21_V_per_m2": -13.9, "asymmetry": 0.37, "Vzz_axis": "along a"}}}, "ground_state": {"method": "r²SCAN", "program": "dft", "energy_above_hull_meV_per_atom": 99, "magnetic_order": "none"}, "notes_on_the_results": {"notes": ["The parameters are for atoms at rest. Velocities are for the γ ray of 73 keV. The splitting has the sign of eQVzz, for the ground level's tabulated quadrupole moment Q of +751 mb (Stone, IAEA, INDC(NDS)-0833, 2021).", "By Löwdin's projections in the DFT code, Ir's d orbitals hold 8.15 electrons, and dxy + dx²−y² − (dxz + dyz)/2 − dz² is +0.01, with z along the axis of Vzz. These counts move charge from anions to cations, so they compare only between sites with like neighbours, and to about 0.03 electron. A positive imbalance makes Vzz more positive, but uneven p orbitals, which aren't counted, often outweigh it.", "The isomer shift is against Ir metal, from the density at the nucleus by a straight line that is fitted to the measured shifts of 7 sites. So few sites make the known error itself unsure, and five of them are complex ions, which we calculated in salts of our own choice."]}, "run_times": {"this_property": ["r²SCAN single point with electric field gradients (6 atoms, 4,680 k-points): 2.3 min on 4 vCPUs (Intel Xeon).", "r²SCAN single point with electric field gradients on a coarser k-mesh as a check (6 atoms, 2,160 k-points): 44 s on 4 vCPUs (Intel Xeon).", "r²SCAN single point (6 atoms, 960 k-points): 27 s on 4 vCPUs (AMD EPYC).", "Together these used 14 vCPU-minutes."]}}